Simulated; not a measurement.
{"material": "amorphous Zr₀.₈Ga₀.₂O₁.₉ on monolayer MoS₂", "family": "amorphous insulators on monolayer channels", "design": {"channel": "MoS2", "host": "Zr", "guest": "Ga", "share": 0.2, "nitrogen": 0}, "what": "one periodic stack of amorphous Zr₀.₈Ga₀.₂O₁.₉ and monolayer MoS₂, with two interfaces", "formula": "Ga8Mo12Zr32H8O80S24", "method": "A stack is periodic, with one perfect trigonal prismatic sheet of 12 formula units between the two faces of a film of the insulator. The film was melted and quenched alone by the learned potential PET-MAD, with every mass set to 25 u, and four hydrogens on each face, which extra anions balance (two H₂O in an oxide). Restraints kept it within 21 Å, the anions apart, and each hydrogen on an anion near its face. That potential, with D3's dispersion, laid the sheet on the film and set the stack's height. Then r²SCAN+rVV10 relaxed its atoms for up to about eight steps at Γ, and r²SCAN at one other k-point lined up the sheet and the film's middle by the potentials at their atoms. The insulator's edges are medians over 6 cells of the glass alone, which PET-MAD quenched and r²SCAN relaxed. They are from PBE0 with 1/ε∞ of exact exchange, in one snapshot of PET-MAD's zero-point and 300 K vibrations. The sheet is cut from the 2H crystal, as r²SCAN+rVV10 relaxes that. Its edges are the free sheet's in HSE06, each moved as spin–orbit coupling moves r²SCAN's. The code is our DFT code, but for the crystal, the spin–orbit shifts and the glass's ε∞, which are VASP's.", "check_against_measurements": {"summary": "This method failed its check, against 20 barriers for holes by photoemission on MoS₂ and WS₂ of one or more layers. A change of insulator was 1.31 eV off (root mean square), where 0.5 was allowed and predicting no change gives 1.28. The values were 1.0 eV off, and the worst, one each of TiO₂ and ZnO, 2.5 eV. Three changes of channel on silica were 0.95 eV off, against 0.57. Six conduction edges by internal photoemission were from 0.4 eV too low to 1.4 eV too high. These figures are from before hydrogen was tethered to the anions in the melt. The channel's gap, which the barrier for electrons subtracts, is unchecked, as are the density, the permittivity and the bonds.", "properties": {}}, "caveats": ["The barriers rest on the dipoles of the film's faces, which the potential and the assumed amount of hydrogen set, and the standard errors leave that out. The potential feels no long-range field, and nothing keeps a film unpolarised. So a stack's barriers are for the film's middle, between faces whose own can differ by 2 eV. An insulator that is grown on a sheet may meet it quite differently, and its screening of the sheet's gap isn't included.", "A stack has a gap if r²SCAN gives it over 0.3 eV at its one k-point. The others are averaged in, and the mean is unsound if they are the majority.", "By our own rule, a cell is partly crystallised if its cations' strongest Bragg peak is over half a perfect crystal's. Glassy ones have 0.15 to 0.4 of it, and some lie between.", "The hybrid's gaps of these glasses can miss those of real films by about 2 eV either way. Silica's is 9.9 eV against a measured 8.9 (Afanas'ev and Stesmans, 2000).", "The quick quench leaves defects in some films, such as molecules of water, or silicon with under four anions."], "against_photoemission": "This very pair wasn't compared. In the check's ZrO₂ on monolayer MoS₂, the barrier for holes is 1.51 eV below one group's measured value. In the check's ZrO₂ on multilayer MoS₂, the barrier for holes is 0.23 eV above one group's measured value. Those two groups' measurements conflict by about 1.7 eV, once the calculated change with thickness is allowed for. This design may miss by another amount.", "this_stack": {"electron_barrier_ev": 1.61, "hole_barrier_ev": 1.835, "r2scan_gap_at_one_k_point_ev": 2.087}, "mean_of_all_stacks": {"electron_barrier_ev": 1.73, "hole_barrier_ev": 1.715, "percent_with_a_gap": 100.0}, "partly_crystallised": false, "strongest_bragg_peak_of_the_cations": 0.305, "closest_pair_across_without_hydrogen": {"atoms": "S–O", "angstrom": 3.0}, "hydrogens_on_no_anion": 0, "oxygens_with_two_or_more_hydrogens": 0, "quench_ps": 14.4, "structure_from_learned_potential": {"lattice_angstrom": [[11.0, 0.0, 0.0], [-5.5, 9.526, 0.0], [0.0, 0.0, 24.547]], "sites_fractional": [["Mo", 0.1826, 0.6836, 0.0635], ["S", 0.8477, 0.3482, 0.001], ["S", 0.848, 0.3492, 0.1277], ["Mo", 0.3481, 0.0169, 0.0646], ["S", 0.0145, 0.6822, 0.0006], ["S", 0.0161, 0.686, 0.1254], ["Mo", 0.1801, 0.1828, 0.0653], ["S", 0.8477, 0.8504, 0.0005], ["S", 0.8498, 0.8516, 0.1272], ["Mo", 0.3482, 0.5165, 0.0653], ["S", 0.0153, 0.1831, 0.0012], ["S", 0.0139, 0.1829, 0.1284], ["Mo", 0.5159, 0.8498, 0.0649], ["S", 0.1821, 0.5157, 0.0012], ["S", 0.1803, 0.5177, 0.127], ["Mo", 0.5153, 0.3494, 0.0652], ["S", 0.183, 0.0195, 0.0012], ["S", 0.1806, 0.0164, 0.1278], ["Mo", 0.6825, 0.6829, 0.0646], ["S", 0.3474, 0.3495, 0.003], ["S", 0.3482, 0.3498, 0.1286], ["Mo", 0.8489, 0.0174, 0.0643], ["S", 0.5146, 0.6824, 0.0017], ["S", 0.517, 0.6832, 0.1285], ["Mo", 0.6817, 0.1827, 0.0647], ["S", 0.3497, 0.8508, 0.0009], ["S", 0.3487, 0.8496, 0.1274], ["Mo", 0.8476, 0.5148, 0.0641], ["S", 0.5152, 0.1834, 0.0015], ["S", 0.5151, 0.1827, 0.1283], ["Mo", 0.0154, 0.8521, 0.0633], ["S", 0.6809, 0.5154, 0.0011], ["S", 0.683, 0.5165, 0.128], ["Mo", 0.0142, 0.3484, 0.0643], ["S", 0.6814, 0.0165, 0.0013], ["S", 0.6827, 0.0171, 0.1282], ["O", 0.1978, 0.8502, 0.7278], ["Ga", 0.8702, 0.1711, 0.4255], ["O", 0.4307, 0.5337, 0.3341], ["Zr", 0.0319, 0.4658, 0.2891], ["Zr", 0.4542, 0.2487, 0.6129], ["Zr", 0.1122, 0.0987, 0.4312], ["O", 0.8198, 0.7535, 0.5588], ["Ga", 0.4456, 0.7773, 0.6061], ["Zr", 0.1242, 0.7773, 0.3726], ["O", 0.5594, 0.7776, 0.5274], ["O", 0.3539, 0.0305, 0.5763], ["O", 0.6751, 0.6335, 0.6439], ["O", 0.302, 0.2483, 0.2677], ["O", 0.6762, 0.5789, 0.48], ["O", 0.9575, 0.7412, 0.321], ["O", 0.7221, 0.9157, 0.3021], ["O", 0.7058, 0.7018, 0.3329], ["Zr", 0.0066, 0.0649, 0.7896], ["O", 0.356, 0.9112, 0.3592], ["O", 0.984, 0.6192, 0.5229], ["O", 0.3145, 0.2327, 0.5465], ["O", 0.1638, 0.298, 0.4615], ["O", 0.6754, 0.4867, 0.3677], ["Zr", 0.7282, 0.0936, 0.302], ["Zr", 0.4573, 0.0609, 0.4203], ["O", 0.1261, 0.8587, 0.8941], ["O", 0.7614, 0.558, 0.8394], ["O", 0.4456, 0.4123, 0.8793], ["O", 0.9716, 0.461, 0.6336], ["Zr", 0.4512, 0.346, 0.333], ["Zr", 0.5727, 0.67, 0.27], ["O", 0.5345, 0.289, 0.7696], ["O", 0.3359, 0.8524, 0.8162], ["O", 0.0213, 0.6585, 0.797], ["O", 0.0714, 0.2247, 0.5989], ["Zr", 0.1749, 0.8844, 0.8153], ["Zr", 0.3635, 0.8017, 0.742], ["O", 0.5267, 0.7644, 0.7177], ["O", 0.9008, 0.6836, 0.7098], ["Zr", 0.327, 0.2335, 0.7365], ["O", 0.4658, 0.6794, 0.4226], ["Zr", 0.2832, 0.4709, 0.4005], ["Zr", 0.5929, 0.6172, 0.5652], ["Zr", 0.2404, 0.9181, 0.649], ["O", 0.1025, 0.954, 0.3785], ["O", 0.4024, 0.4925, 0.5189], ["O", 0.171, 0.413, 0.2464], ["O", 0.4399, 0.6103, 0.6202], ["Ga", 0.0308, 0.5204, 0.4704], ["O", 0.1152, 0.165, 0.7174], ["O", 0.0521, 0.1821, 0.855], ["Zr", 0.7316, 0.3488, 0.3937], ["O", 0.5632, 0.0255, 0.7357], ["O", 0.8655, 0.0662, 0.4831], ["O", 0.7074, 0.1361, 0.3834], ["O", 0.3686, 0.8396, 0.6567], ["O", 0.1662, 0.6677, 0.3152], ["O", 0.2308, 0.8895, 0.2383], ["O", 0.5798, 0.4183, 0.5636], ["O", 0.4077, 0.364, 0.6616], ["O", 0.6575, 0.6258, 0.7585], ["O", 0.9763, 0.6377, 0.4231], ["O", 0.5217, 0.2132, 0.3581], ["O", 0.3967, 0.4335, 0.7617], ["O", 0.5515, 0.0403, 0.266], ["Zr", 0.8923, 0.7746, 0.6399], ["O", 0.3672, 0.1174, 0.6814], ["O", 0.8371, 0.4085, 0.3201], ["O", 0.9206, 0.2353, 0.2768], ["O", 0.0151, 0.028, 0.2782], ["O", 0.4392, 0.7374, 0.2516], ["O", 0.0866, 0.9657, 0.6278], ["O", 0.4483, 0.4218, 0.4181], ["O", 0.8498, 0.4042, 0.7405], ["O", 0.7977, 0.1752, 0.6777], ["Zr", 0.3695, 0.8617, 0.278], ["O", 0.9035, 0.354, 0.4353], ["O", 0.7527, 0.7009, 0.235], ["Zr", 0.8972, 0.7328, 0.4864], ["Zr", 0.6217, 0.6353, 0.4081], ["Zr", 0.8977, 0.8925, 0.3352], ["O", 0.9598, 0.1029, 0.3768], ["Zr", 0.1983, 0.3518, 0.5429], ["Ga", 0.8457, 0.6843, 0.7829], ["Zr", 0.4742, 0.3469, 0.4902], ["O", 0.2893, 0.7187, 0.5568], ["O", 0.2266, 0.0888, 0.7963], ["Zr", 0.7852, 0.5744, 0.2855], ["Ga", 0.085, 0.5955, 0.5799], ["O", 0.07, 0.9442, 0.4934], ["Zr", 0.6975, 0.0113, 0.5329], ["O", 0.5451, 0.9772, 0.4746], ["O", 0.282, 0.8803, 0.4622], ["O", 0.5978, 0.2654, 0.4599], ["O", 0.8189, 0.0175, 0.7663], ["O", 0.9648, 0.8684, 0.8023], ["Zr", 0.5672, 0.4602, 0.8157], ["Zr", 0.5096, 0.575, 0.6984], ["O", 0.1177, 0.4015, 0.3493], ["Ga", 0.8158, 0.2901, 0.6199], ["Zr", 0.1076, 0.2257, 0.2989], ["Ga", 0.2533, 0.9994, 0.5137], ["Zr", 0.3869, 0.7596, 0.4818], ["Ga", 0.035, 0.0961, 0.65], ["O", 0.8595, 0.9351, 0.6637], ["O", 0.829, 0.807, 0.422], ["Zr", 0.0163, 0.5775, 0.7103], ["O", 0.6304, 0.9317, 0.6117], ["O", 0.757, 0.2003, 0.5562], ["O", 0.3258, 0.1348, 0.4527], ["O", 0.0917, 0.4564, 0.5335], ["O", 0.238, 0.2495, 0.3653], ["Zr", 0.7003, 0.97, 0.6999], ["Zr", 0.664, 0.2377, 0.7246], ["O", 0.9365, 0.5513, 0.2359], ["O", 0.5685, 0.4623, 0.2687], ["O", 0.2107, 0.597, 0.4389], ["O", 0.0672, 0.7207, 0.6293], ["O", 0.6447, 0.2865, 0.6465], ["O", 0.2052, 0.6052, 0.7275], ["H", 0.1882, 0.9474, 0.2404], ["H", 0.339, 0.284, 0.232], ["H", 0.1699, 0.4056, 0.2072], ["H", 0.9899, 0.6284, 0.2109], ["H", 0.0379, 0.8459, 0.9068], ["H", 0.1429, 0.2318, 0.8719], ["H", 0.4374, 0.4141, 0.9181], ["H", 0.9854, 0.592, 0.8265]]}, "structure_after_r2scan": {"lattice_angstrom": [[11.0, 0.0, 0.0], [-5.5, 9.526, 0.0], [0.0, 0.0, 24.547]], "sites_fractional": [["Mo", 0.2411, 0.7068, 0.0687], ["S", 0.9066, 0.3711, 0.006], ["S", 0.908, 0.3729, 0.1334], ["Mo", 0.4074, 0.0399, 0.07], ["S", 0.0733, 0.7053, 0.0051], ["S", 0.0742, 0.7065, 0.1313], ["Mo", 0.2393, 0.2054, 0.07], ["S", 0.9058, 0.8719, 0.0059], ["S", 0.9088, 0.8728, 0.1334], ["Mo", 0.407, 0.5401, 0.0704], ["S", 0.0734, 0.2052, 0.006], ["S", 0.0728, 0.2055, 0.1337], ["Mo", 0.5737, 0.8727, 0.0708], ["S", 0.2412, 0.539, 0.0057], ["S", 0.2399, 0.5411, 0.1324], ["Mo", 0.5746, 0.3725, 0.0704], ["S", 0.2416, 0.0408, 0.0059], ["S", 0.2394, 0.0392, 0.1331], ["Mo", 0.7409, 0.7054, 0.0705], ["S", 0.4074, 0.373, 0.0077], ["S", 0.4063, 0.3722, 0.1339], ["Mo", 0.907, 0.0388, 0.0699], ["S", 0.5741, 0.7064, 0.0071], ["S", 0.5741, 0.7052, 0.1345], ["Mo", 0.7404, 0.2056, 0.0703], ["S", 0.4091, 0.8743, 0.0061], ["S", 0.4056, 0.8725, 0.1335], ["Mo", 0.907, 0.5385, 0.0692], ["S", 0.5745, 0.2065, 0.0066], ["S", 0.574, 0.2059, 0.1342], ["Mo", 0.074, 0.8731, 0.0688], ["S", 0.7397, 0.5388, 0.0062], ["S", 0.7419, 0.5385, 0.1335], ["Mo", 0.0739, 0.3723, 0.0696], ["S", 0.7396, 0.0386, 0.0068], ["S", 0.7412, 0.0394, 0.1344], ["O", 0.1817, 0.847, 0.7265], ["Ga", 0.8541, 0.1632, 0.4228], ["O", 0.4173, 0.5282, 0.3318], ["Zr", 0.0136, 0.4584, 0.2887], ["Zr", 0.4349, 0.241, 0.6108], ["Zr", 0.0986, 0.0916, 0.4291], ["O", 0.8031, 0.7454, 0.5569], ["Ga", 0.4246, 0.7675, 0.6046], ["Zr", 0.1124, 0.7715, 0.3728], ["O", 0.5439, 0.7697, 0.5239], ["O", 0.3339, 0.0208, 0.5739], ["O", 0.656, 0.6277, 0.6419], ["O", 0.2896, 0.2521, 0.2641], ["O", 0.6605, 0.5704, 0.4781], ["O", 0.9438, 0.7347, 0.3224], ["O", 0.7031, 0.9077, 0.2993], ["O", 0.6925, 0.6977, 0.3323], ["Zr", 0.9839, 0.0549, 0.7869], ["O", 0.3436, 0.9056, 0.3566], ["O", 0.9663, 0.611, 0.5213], ["O", 0.2993, 0.2286, 0.5448], ["O", 0.1477, 0.2895, 0.4598], ["O", 0.6603, 0.4817, 0.3656], ["Zr", 0.7114, 0.0867, 0.2988], ["Zr", 0.4421, 0.0546, 0.4174], ["O", 0.1096, 0.8648, 0.8929], ["O", 0.7391, 0.5455, 0.8366], ["O", 0.423, 0.4055, 0.878], ["O", 0.9511, 0.4509, 0.6325], ["Zr", 0.4374, 0.3432, 0.3301], ["Zr", 0.5653, 0.6698, 0.2679], ["O", 0.513, 0.2788, 0.7678], ["O", 0.3131, 0.8421, 0.8155], ["O", 0.0015, 0.6496, 0.7955], ["O", 0.0545, 0.2159, 0.5962], ["Zr", 0.1543, 0.8775, 0.8144], ["Zr", 0.3435, 0.794, 0.7413], ["O", 0.5052, 0.7545, 0.7159], ["O", 0.8815, 0.6726, 0.7077], ["Zr", 0.3057, 0.2238, 0.7341], ["O", 0.4484, 0.6715, 0.4199], ["Zr", 0.2674, 0.4632, 0.399], ["Zr", 0.5758, 0.6107, 0.5628], ["Zr", 0.2221, 0.9095, 0.6473], ["O", 0.0908, 0.9493, 0.3765], ["O", 0.3862, 0.4863, 0.5155], ["O", 0.1441, 0.4053, 0.242], ["O", 0.4193, 0.6004, 0.6175], ["Ga", 0.0132, 0.5114, 0.4688], ["O", 0.0943, 0.1555, 0.7149], ["O", 0.0253, 0.1745, 0.8512], ["Zr", 0.7158, 0.3431, 0.3913], ["O", 0.542, 0.0155, 0.734], ["O", 0.8436, 0.0576, 0.481], ["O", 0.6913, 0.1289, 0.3804], ["O", 0.3493, 0.8304, 0.6552], ["O", 0.1531, 0.6582, 0.3168], ["O", 0.2013, 0.8646, 0.2402], ["O", 0.5622, 0.4119, 0.5618], ["O", 0.3888, 0.356, 0.6597], ["O", 0.6371, 0.6158, 0.7565], ["O", 0.9597, 0.6276, 0.4213], ["O", 0.506, 0.2083, 0.3556], ["O", 0.3768, 0.4238, 0.7597], ["O", 0.5321, 0.0272, 0.263], ["Zr", 0.873, 0.765, 0.6381], ["O", 0.3485, 0.1095, 0.6789], ["O", 0.8139, 0.3962, 0.3155], ["O", 0.9064, 0.2292, 0.2755], ["O", 0.0007, 0.0236, 0.2767], ["O", 0.4139, 0.7161, 0.2506], ["O", 0.0672, 0.9558, 0.6265], ["O", 0.4332, 0.4153, 0.416], ["O", 0.8293, 0.3924, 0.7392], ["O", 0.7751, 0.1641, 0.6753], ["Zr", 0.3531, 0.8487, 0.2765], ["O", 0.8863, 0.3457, 0.4327], ["O", 0.7521, 0.7075, 0.2362], ["Zr", 0.8797, 0.7241, 0.4846], ["Zr", 0.6065, 0.6296, 0.4066], ["Zr", 0.8853, 0.8866, 0.3333], ["O", 0.9453, 0.095, 0.3755], ["Zr", 0.1831, 0.3454, 0.5412], ["Ga", 0.8255, 0.6731, 0.7808], ["Zr", 0.4599, 0.3405, 0.4881], ["O", 0.2726, 0.7116, 0.554], ["O", 0.2054, 0.0815, 0.7943], ["Zr", 0.7744, 0.5715, 0.2844], ["Ga", 0.0649, 0.5854, 0.5784], ["O", 0.0533, 0.9369, 0.4913], ["Zr", 0.6777, 0.0031, 0.5307], ["O", 0.5255, 0.9696, 0.4725], ["O", 0.2611, 0.8691, 0.4574], ["O", 0.5836, 0.2603, 0.457], ["O", 0.7957, 0.0044, 0.7637], ["O", 0.9444, 0.8586, 0.7989], ["Zr", 0.5448, 0.4498, 0.8143], ["Zr", 0.4899, 0.5665, 0.6966], ["O", 0.1005, 0.3927, 0.3488], ["Ga", 0.794, 0.2813, 0.6184], ["Zr", 0.0935, 0.2215, 0.2962], ["Ga", 0.2349, 0.986, 0.5108], ["Zr", 0.3703, 0.7503, 0.4791], ["Ga", 0.0152, 0.0866, 0.6473], ["O", 0.8397, 0.9262, 0.6613], ["O", 0.814, 0.8001, 0.4205], ["Zr", 0.9952, 0.5649, 0.709], ["O", 0.6092, 0.9211, 0.6094], ["O", 0.7369, 0.1921, 0.5545], ["O", 0.3114, 0.1267, 0.4518], ["O", 0.073, 0.4476, 0.5323], ["O", 0.2245, 0.2436, 0.3626], ["Zr", 0.6789, 0.9593, 0.6973], ["Zr", 0.6421, 0.2275, 0.7233], ["O", 0.9415, 0.5696, 0.2381], ["O", 0.5586, 0.4634, 0.2658], ["O", 0.1937, 0.5868, 0.4382], ["O", 0.0493, 0.7114, 0.6277], ["O", 0.6256, 0.2803, 0.6451], ["O", 0.1854, 0.598, 0.7256], ["H", 0.1853, 0.9417, 0.2329], ["H", 0.3274, 0.2875, 0.2283], ["H", 0.2397, 0.4822, 0.2382], ["H", 0.0121, 0.6653, 0.2283], ["H", 0.0312, 0.8636, 0.9106], ["H", 0.115, 0.2291, 0.8687], ["H", 0.4202, 0.4119, 0.9169], ["H", 0.9678, 0.582, 0.8248]]}, "definitions": "The barrier for holes is the channel's valence edge less the insulator's, and that for electrons is the insulator's conduction edge less the channel's. By our own rule, the glass's valence edge passes over one filled level for every 20 anions, which in oxides usually puts it 0.2 to 0.7 eV under the highest, and with nitrogen can put it further. Its conduction edge passes over up to as many empty levels that are spread over fewer than ten atoms.", "run_times": ["r²SCAN and HSE06 on the channel in our DFT code, 2 runs (3 to 12 atoms): 8 to 30 s each on 16 vCPUs (AMD EPYC, Intel Xeon).", "melt, quench and vibrations of the glass with PET-MAD, 6 runs (116 atoms): 1,118 to 2,377 s each on 4 vCPUs (AMD EPYC, Intel Xeon).", "r²SCAN relaxation of the glass in our DFT code, 6 runs (116 atoms): 289 to 874 s each on 16 vCPUs (AMD EPYC, Intel Xeon).", "levels of the glass in our DFT code, once with HSE06 and twice with dielectric-dependent PBE0, 6 runs (116 atoms): 383 to 644 s each on 16 vCPUs (AMD EPYC, Intel Xeon).", "melt and quench of the film with PET-MAD, 16 runs (128 atoms): 2,256 to 2,701 s each on 4 vCPUs (AMD EPYC).", "relaxation of the sheet on the film with PET-MAD and D3, 16 runs (164 atoms): 298 to 764 s each on 4 vCPUs (AMD EPYC).", "r²SCAN+rVV10 relaxation of the stack in our DFT code, 16 runs (164 atoms): 52 to 127 s each on 16 vCPUs (AMD EPYC)."]}